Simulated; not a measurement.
{"step": "Al(CH3CH(CH2)CH3)(CH3O)* → Al(CH3CH(CH2)CH3)* + CH3O*", "abbreviations": {"CH3CH(CH2)CH3": "isobutyl, C4H9"}, "face": "D0₂₃-ZrAl₃(110)", "about": "Part of a network of reactions for the thermal atomic layer deposition of ZrAl3 on itself. The slab was cut from the crystal at rev-vdW-DF2's lattice (a = 4.007, c = 17.296 Å), and is 8.6 Å thick, with its lowest 57% of atoms held and Al outermost. In rev-vdW-DF2 it had the lowest surface energy of 26 endings of 5 low-index faces that aren't polar, each in its smallest cell, at chemical potentials midway between those of the film's equilibria with its two neighbouring solids. In rev-vdW-DF2's tests of this slab with Cl, CO and an adatom, a finer k-mesh than the energies' moved an energy of adsorption by up to 0.03 eV (1.9%), a wider cell (where the site was the same) by 0.01 eV (0.7%), and more held layers by 0.05 eV (3.6%), where the percentages are of those energies' mean size. The film is taken to be this form of the crystal, though it may grow in another, or be amorphous.", "method": "Plane-wave PAW DFT in our DFT code. rev-vdW-DF2 made the structures and vibrations, from starts that learned potentials proposed, and r²SCAN+rVV10, optB88-vdW and RPBE are single points on those structures. optB88-vdW is close kin to rev-vdW-DF2, so their agreement shows little, and RPBE has no dispersion, so it binds large fragments too weakly. A star marks what is adsorbed. Each fragment is alone in its cell on a clean face, where a film that grows is crowded and rough. Energies are electronic, with no zero-point energy unless they say so. The slab is Al66Zr18, with its lowest 48 atoms held, in a cell of 1.47 nm² by 27.5 Å, with a dipole correction. Its k-mesh is 2×2 shifted for structures and 3×3 shifted for energies, which are extrapolated from a Gaussian smearing of 0.2 eV. Each energy had a search for lower electronic states. rev-vdW-DF2's also tested for a magnet, and the other methods have spin only where it found one. Wavenumbers are with the slab held still, so by the reduced mass the stretch of a bond to one of its atoms is too low, by up to about half where that atom is much the lighter. Reactants and products are each at their lowest found, and apart, from runs that aren't among those timed here. Atoms count as bonded within 1.22 times the sum of their covalent radii plus 0.1 Å, and hollows of different stacking aren't told apart.", "search": "The learned potential PET-MAD began 18 scans and 40 guesses with the bonds half made, and refined the lowest, which it also tried at 24 other places. Another learned potential climbed from 32 copies of the lowest tops. DFT tried 4 of the lowest paths, and a lower one may exist. Moves between sites and conformers are taken to be faster than the step. One calculator jumped between all these structures, which is the likely cause of any warning on its trajectory's energy.", "known_errors": ["Against 15 barriers of small molecules on Ru, Rh, Ir and NiAl, derived from measurements (three are those of functionals that match molecular beams, one of them RPBE), the mean absolute error was 0.41 eV (46% of the mean size) in rev-vdW-DF2, 0.50 (55%) in r²SCAN+rVV10, 0.35 (39%) in optB88-vdW and 0.16 (18%) in RPBE. On average rev-vdW-DF2 put the 7 from the gas 0.56 eV (77%) too low, the 5 splittings on the surface 0.29 eV (31%) too low and the 3 recombinations 0.28 eV (22%) too high. In rev-vdW-DF2, 29 differences between them of over 0.2 eV (0.87 on average) were 58% off, and 86% had the right sign. So rev-vdW-DF2 missed our pass mark (0.2 eV and 25%, with differences under 50% off and 85% right in sign). RPBE met it. Trends between faces are barely tested. No measured case had a halogen, a precursor or a large ligand, or was on Mo or a silicide.", "In all 26 whole reactions that were checked against tabulated enthalpies (of metal halides, carbonyls and RuO₄), all four methods put the way from the gaseous precursor to the film too far uphill, by a mean 1.6 to 1.9 eV a molecule (47% to 57% of the mean size). Their spread doesn't show this error, and how it's shared among the steps is unknown.", "A random 162 steps were searched again on PET-MAD alone, about three times as hard and from another seed. In rev-vdW-DF2 its top was over 0.1 eV lower (about 14% of a typical barrier) in 24, and that much higher in 11. Only 10 of the lower ones were converged saddles that lead to the products, and those were at most 0.5 eV lower.", "As a test of the program alone, VASP made r²SCAN+rVV10 single points on the same structures for 1099 steps of smaller fragments without spin. Its barriers differed from our DFT code's by a mean 0.004 eV (0.6% of their mean size), and by at most 0.03."], "outcome": "The top is a saddle that was converged on DFT's forces, with a negative curvature along its mode. DFT relaxations from its two sides gave the structures before and after it. Those could stop at 0.05 eV/Å, so either may be a shelf and no true minimum.", "top_above_the_reactants_eV": {"rev-vdW-DF2": 0.61, "r²SCAN+rVV10": 0.65, "optB88-vdW": 0.65, "RPBE": 0.64, "range": "0.04 eV, 6% of their mean size (0.04 eV without RPBE)"}, "reaction_energy_eV": {"rev-vdW-DF2": 0.2, "r²SCAN+rVV10": 0.2, "optB88-vdW": 0.25, "RPBE": 0.14, "range": "0.11 eV, 56% of their mean size (0.05 eV without RPBE)", "signs": "agree"}, "rates": {"about": "By transition-state theory, at kT/h over the highest in free energy of the top and the two sides, with no tunnelling, diffusion or count of equivalent paths. Where two fragments meet, a constant is per site, and is to be multiplied by both coverages. The adsorbate's atoms vibrate harmonically on a rigid slab, with imaginary modes and those under 50 cm⁻¹ raised to that, which understates the entropy of what is loosely bound.", "°C": [200, 300, 400], "forward": {"rev-vdW-DF2_zero_point_change_to_the_top_eV": -0.02, "rev-vdW-DF2_prefactor_over_the_top_at_300_°C_per_s": "1.9e+12", "log10_rate_constant_per_s": {"rev-vdW-DF2": [6.0, 7.1, 7.9], "r²SCAN+rVV10": [5.6, 6.7, 7.6], "optB88-vdW": [5.6, 6.8, 7.6], "RPBE": [5.8, 6.9, 7.7], "range": [0.4, 0.4, 0.3], "range_without_RPBE": [0.4, 0.4, 0.3]}}, "backward": {"rev-vdW-DF2_zero_point_change_to_the_top_eV": -0.01, "rev-vdW-DF2_prefactor_over_the_top_at_300_°C_per_s": "2.0e+12", "log10_rate_constant_per_s": {"rev-vdW-DF2": [8.0, 8.8, 9.3], "r²SCAN+rVV10": [7.6, 8.4, 9.0], "optB88-vdW": [8.2, 8.9, 9.4], "RPBE": [7.1, 8.0, 8.7], "range": [1.1, 0.9, 0.7], "range_without_RPBE": [0.6, 0.5, 0.4]}}}, "in_rev-vdW-DF2": {"apart": {"Al(CH3CH(CH2)CH3)(CH3O)*": "Al to 4 Al and 1 Zr; O to 1 Al", "Al(CH3CH(CH2)CH3)*": "Al to 4 Al and 1 Zr", "CH3O*": "O to 2 Al"}, "along_the_path": {"before": {"eV_against_the_top_on_the_structures_mesh": -0.52, "parting_Al1–O19_Å": 1.86, "bonded": "Al to 3 Al and 1 Zr; O to 1 Al"}, "top": {"eV_against_the_top_on_the_structures_mesh": 0.0, "parting_Al1–O19_Å": 2.13, "bonded": "Al to 3 Al and 1 Zr; O to 2 Al"}, "after": {"eV_against_the_top_on_the_structures_mesh": -0.35, "parting_Al1–O19_Å": 3.97, "bonded": "Al to 4 Al and 1 Zr; O to 2 Al"}}, "at_the_top": {"bonds_to_the_slab_Å": {"Al1–Al(s)": [2.62, 2.71, 3.0], "Al1–Zr(s)": [2.87], "O19–Al(s)": [1.94, 2.29]}, "own_bonds_Å": {"Al1–C2": 1.99, "C2–C5": 1.54, "C5–C7": 1.53, "C5–C11": 1.53, "Al1–O19": 2.13, "C15–O19": 1.46}, "bader_charge_e": -0.77, "bader_charges_e": {"Al1": 0.93, "C2": -0.66, "C5": 0.08, "C7": 0.03, "C11": 0.02, "C15": 0.42, "O19": -1.47}, "work_function_eV": {"clean": 4.21, "with_it": 3.75}, "d_band_centre_of_the_bonded_atoms_when_clean_eV": 1.24, "largest_move_of_a_slab_atom_Å": 0.25, "wavenumbers_cm-1": "72i 21 36 53 80 94 103 139 163 166 207 230 231 256 273 343 355 379 420 600 632 804 890 918 930 937 998 1041 1130 1131 1135 1151 1179 1296 1300 1345 1362 1383 1409 1421 1432 1436 1439 1446 1448 2795 2892 2902 2926 2931 2939 2961 2988 2994 3000 3008 3028", "structure_Å": "Al1 0.00 0.00 1.16; C2 0.01 -0.55 3.07; H3 -0.96 -0.18 3.47; H4 0.79 -0.02 3.65; C5 0.12 -2.07 3.29; H6 -0.42 -2.58 2.46; C7 -0.56 -2.50 4.59; H8 -0.50 -3.60 4.72; H9 -0.08 -2.02 5.45; H10 -1.63 -2.22 4.59; C11 1.57 -2.53 3.26; H12 2.14 -2.08 4.09; H13 2.08 -2.23 2.32; H14 1.65 -3.63 3.34; C15 -0.83 2.69 2.62; H16 -1.61 2.05 3.07; H17 -1.25 3.68 2.40; H18 0.02 2.77 3.30; O19 -0.38 2.09 1.36; Zr(s) -0.91 -0.82 -1.44; Al(s) 1.11 1.18 -1.37; Al(s) -1.62 1.66 -0.06; Al(s) 1.75 -1.46 -0.31; Al(s) 0.62 3.59 -0.05"}}, "run_times": ["a search for a fragment's poses with the learned potential PET-MAD (103 atoms): 1,058 s on 16 vCPUs (Intel Xeon).", "a search for a step's saddles with the learned potential PET-MAD (103 atoms): 1,458 s on 16 vCPUs (AMD EPYC).", "rev-vdW-DF2 search for a saddle and its ends in our DFT code, with the learned potential PET-MAD choosing the steps, 2 runs (103 atoms): 771 to 2,077 s each on 16 vCPUs (Intel Xeon).", "rev-vdW-DF2 relaxation of a slab in our DFT code (84 atoms): 34 s on 16 vCPUs (Intel Xeon).", "rev-vdW-DF2 single point on a slab in our DFT code, with a search for lower electronic states, 3 runs (84 to 103 atoms): 20 to 343 s each on 16 vCPUs (AMD EPYC).", "r²SCAN+rVV10 single point on a slab in our DFT code, with a search for lower electronic states, 2 runs (84 to 103 atoms): 112 to 161 s each on 16 vCPUs (AMD EPYC).", "optB88-vdW single point on a slab in our DFT code, with a search for lower electronic states, 2 runs (84 to 103 atoms): 51 to 71 s each on 16 vCPUs (AMD EPYC).", "RPBE single point on a slab in our DFT code, with a search for lower electronic states, 2 runs (84 to 103 atoms): 30 to 68 s each on 16 vCPUs (AMD EPYC, Intel Xeon).", "searches for saddles and their ends with a learned potential, and not DFT (103 atoms): 29 s on one shared H100.", "rev-vdW-DF2 force constants of an adsorbate by finite differences in our DFT code, 4 runs (103 atoms): 435 to 864 s each on 16 vCPUs (AMD EPYC, Intel Xeon)."]}